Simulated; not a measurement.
{"formula": "SrB2O4", "space_group": "Pbcn", "property": "point defect", "of": {"defect": "Be on B's site"}, "method": {"name": "HSE06 supercell at one k-point, with the atoms held where r²SCAN left them after a search in PBEsol (or, for a state with two separate holes, where PBEsol+U then moved them), and corrected for its size", "program": "VASP 6.6.1, with our DFT code for the band gap and the permittivities, and pydefect 0.10.1 for the correction", "known_error": "Only two deep acceptors' levels were checked, which were 0.06 and 0.13 eV deeper than measured. No level for a second hole on a separate O was checked against measurement."}, "notes": ["Charges from +1 to −1 were calculated, in a supercell of 112 atoms whose images lie 10.9 Å apart. There, at one mean-value k-point, away from Γ, VASP relaxed nine defect structures with PBEsol, and then, with r²SCAN, the best at each charge that the defect held. A relaxation stops, often at its first step in the second functional, once it is predicted to gain under 4 meV more in the first or 8 meV in the second, and that gain is counted. One that runs out of steps may have up to 50 meV left. The size correction (after Kumagai and Oba) uses a static permittivity of 5.4 to 7.4 by axis.", "The remaining notes are on the crystal's structure and ground state.", "A real form can lie above another if it is made at high pressure or temperature. DFT can also misrank two forms, as r²SCAN puts rutile above anatase, and hcp Co above bcc.", "The gap in r²SCAN is typically 20 to 30% too narrow, by our tests."], "values": {"host_band_gap_eV": 6.83, "stable_charges": [1, 0, -1], "further_charges_may_be_stable": true, "transition_levels": [{"charges": "+1/0", "above_valence_band_eV": 0.47, "below_conduction_band_eV": 6.36}, {"charges": "0/-1", "above_valence_band_eV": 1.75, "below_conduction_band_eV": 5.08}]}, "structure": {"cell": {"a": 12.033, "b": 4.343, "c": 6.583}, "sites": [["Sr", "4c", 0, 0.2382, 0.25], ["B", "8d", 0.1943, 0.3305, 0.6262], ["O", "8d", 0.091, 0.2364, 0.5944], ["O", "8d", 0.2112, 0.3503, 0.1471]], "relaxed_in": "r²SCAN", "starting_structure": "a measured one from the Crystallography Open Database"}, "ground_state": {"method": "r²SCAN", "program": "our DFT code", "energy_above_hull_meV_per_atom": 7, "magnetic_order": "none"}, "notes_on_the_results": {"notes": ["VASP then ran HSE06 on three of the defect's structures and on the perfect cell, with the atoms held. Those are the states that were stable in r²SCAN or might become so, and the hybrid hasn't tested any other charge. The valence-band top is the perfect cell's highest level, moved by r²SCAN's step from its k-point to the true top, and the gap of 6.8 eV is HSE06's by our DFT code.", "At a charge of +1, HSE06 was also run on a state with two holes on separate O atoms and parallel spins, which PBEsol and r²SCAN seldom keep. For its structure, VASP relaxed the state at a charge of 0 in PBEsol with a Hubbard U of 7 eV on O's 2p shell. It then started a second hole on each of two likely O atoms nearby, in turn, and kept the lowest result. The atoms' moves as that hole settled were added to the structure that the hybrid has at 0, and the atoms were held there. No energy here includes the U. With its holes 4.3 Å apart, and 1.3 and 3.8 Å from the defect, it lies 0.13 eV below the search's own state at a charge of +1, and so is the one that counts. The search's state has no spin, and holds both holes in an O–O bond of 1.55 Å, a peroxide. The search may have missed a peroxide on another pair of O atoms that is lower than either state. That would put the second hole's level further above the valence-band top, and could leave the charge between the two levels unstable. Relaxing in the hybrid could reverse the two states' order. The separate holes were calculated on no other pair of O atoms, nor with opposed spins, so a state with two holes may lie lower than any here. Nor was a third hole started on a further O, which might add a level.", "As the Fermi level rises through the gap, the defect's charge goes from +1 to 0, then −1. (+1/0) lies 0.47 eV above the valence-band top and 6.36 eV below the conduction-band bottom. (0/−1) lies 1.75 eV above the valence-band top and 5.08 eV below the conduction-band bottom.", "Counting from the valence-band top, the study from r²SCAN's energies, in the same gap, has (+1/0) at 0.24 eV; (0/−1) at 1.76 eV.", "At a charge of −1, it has 3 O at 1.49 to 1.55 Å, where B had 3 O at 1.33 to 1.41 Å. At a charge of 0, with one unpaired electron and 86% of the atoms' spin on one O, it has 3 O at 1.48 to 1.54 Å, where B had 3 O at 1.33 to 1.41 Å. At a charge of +1, with two unpaired electrons and 84% of the atoms' spin on two O, it has 3 O at 1.49 to 1.54 Å, where B had 3 O at 1.33 to 1.41 Å.", "Except in the state with two separate holes, each charge's spin was chosen at a k-point that splits degenerate levels, and in PBEsol unless another came close there, so a higher one may be the true one. Only the nearest neighbours are listed, so longer bonds may be left out.", "No opposite charge draws the last hole at a charge of +1, and the hybrid wasn't run on a hole that traps itself in the perfect crystal. So it may belong or pass to the host, and that charge may not be stable. HSE06 often makes so wide a gap too narrow, by a few tenths of an eV or, in the widest, by over 2 eV, so levels may lie further from one edge or both than is given, and one just inside the true gap may be missed.", "The remaining notes are on the crystal's structure and ground state.", "The crystal lies 7 meV per atom above another structure of this formula, one built by analogy with a form of SrB₂S₄, in space group P2_1/c."]}, "run_times": {"this_property": ["Our DFT code, r²SCAN single point (28 atoms, 24 k-points): 12 s on 4 vCPUs (Intel Xeon 6975P-C).", "Our DFT code, HSE06 single point with band energies (28 atoms, 30 k-points, bands at 1 k-point): 88 s on 16 vCPUs (AMD EPYC).", "Our DFT code, r²SCAN single point with band energies (28 atoms, 64 k-points, bands at 4 k-points): 18 s on 4 vCPUs (AMD EPYC).", "Our DFT code, r²SCAN DFPT Γ-point phonons, permittivity and Born charges with their ground state (28 atoms, 24 k-points, further k-points of its own for the field's response): 5 s on one H100 GPU.", "pydefect, finite-size charge corrections, 11 runs: 2 to 4 s each on 4 vCPUs, summing to 31 s.", "Its runs, timed or not, include those on the perfect crystal, and the semilocal search for the defect's structures."]}}